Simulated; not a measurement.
{"material": "amorphous SiO₂/largely crystalline HfO₂ with an oxide layer of 75% P and 25% Sr", "family": "dipole layers between amorphous silica and largely crystalline hafnia", "design": {"dopant": "Sr", "codopant": "P", "share": 75}, "added_cations_1e14_per_cm2": {"P": 5.44, "Sr": 1.81}, "method": "Learned potentials made this structure. NEP89 quenched the two films, and PET-MAD relaxed them, and then, with every mass set to 25 u, melted the middle of the stack at 5000 K, held it at 3200 K for 4.5 ps, cooled it to 1400 K in 9 ps and then to 100 K, and relaxed it. r²SCAN at 500 eV (PAW, Γ point, dipole correction) then relaxed it for up to 12 steps, towards 0.12 eV/Å. Atoms tagged 0 stayed where the potentials put them, and those tagged 2 moved as one body. The undoped stacks' and crystalline oxides' values were calculated beforehand in the DFT code, with the same PAW files. A threshold shift is the vacuum step of a blank, which is the same stack with a layer of HfO₂, less this stack's. In trials with P alone, no chain of bonds joined the silica to the hafnia in 3 of 16 cells. The shift of such a cell is that of two separate faces with the oxide between them, and not of a bonded gate stack.", "check_against_measurements": "This method missed its check: for six elements, differences between mean shifts were 0.32 V off, where 0.25 was allowed and predicting no change gives 0.44. That supports a large change's direction, and not its size. The other quantities are unchecked. No measured shift was compared for P. Measured with Sr alone, in other stacks: the most negative of five caps of unknown dose (Kirsch et al., Applied Physics Letters, 2008), whose shifts were 0.25 to 0.6 V in size (Sivasubramani et al., VLSI Symposium 2007).", "limits": "There is no silicon channel, gate metal or fixed charge, and the layer was put at the interface by hand. The potentials have no explicit long-range electrostatics. PET-MAD's energies favour large dipoles more than r²SCAN's do, so it probably exaggerates differences between layers. The slab's free faces can set its gap. The melt's height is fixed by an assumed volume for each oxide, which the added thickness mostly repeats.", "note": "This is one small glass. Its step scatters from glass to glass by 0.6 to 1.2 V, depending on the layer, so only the mean of many is a prediction. A state's shares are as the DFT code divides it among the atoms, and another division would give other shares.", "zero_of_the_shifts": "The blank only adds HfO₂ to HfO₂, which should shift nothing, yet its vacuum step lies 0.26 ± 0.05 V from that of the stack with no layer, for an unknown cause. So the zero of these shifts is unsure by about that much, and those from the blank were mostly more negative than the measured ones.", "threshold_shift_of_all_cells_V": {"mean": -0.526, "standard_error": 0.096, "cells": 126, "mean_from_the_stack_with_no_layer": -0.262}, "r2SCAN": {"vacuum_step_hafnia_less_silica_eV": -2.057, "slab_gap_eV": 3.035, "highest_filled_state_shares": {"O": 0.94, "Si": 0.04, "Hf": 0.0, "Sr": 0.01, "P": 0.01}, "lowest_empty_state_shares": {"O": 0.4, "Si": 0.0, "Hf": 0.6, "Sr": 0.0, "P": 0.0}, "threshold_shift_V": 1.05, "largest_force_left_eV_per_angstrom": 1.091, "dopants": {"P": {"effective_coordination_number": 3.65, "oxygen_bond_angstrom": 1.531, "share_of_its_oxygens_on_Si": 0.05, "share_of_its_oxygens_on_Hf": 0.48}, "Sr": {"effective_coordination_number": 4.77, "oxygen_bond_angstrom": 2.54, "share_of_its_oxygens_on_Si": 0.33, "share_of_its_oxygens_on_Hf": 0.17}}, "Si_O_Si_bridges": 47, "oxygens_on_one_Si": 2, "O_O_bonds": 0}, "structure_from_the_learned_potentials": {"cell_angstrom": [10.5, 10.5, 30.0], "elements": "O Si O Si O O O O O O Si O Si O O O O Si O Si O O O Si O O Si O O O O Si Si Si O O Si O Si O O O O O O O Si Si Si O Si O Si Si O Si O O O O Si O Si Si O O O O O O Si O O Hf O O Hf Hf Hf Hf O Hf O O Hf O Hf Hf Hf Hf O Hf O O O Hf O O Hf Hf O O O O O O O O O O O Hf Hf O O O O O Hf O Hf Hf O Hf Hf O O O Hf O O O O O O O Hf O O O O O O O O Sr O O P O O P O O O O P P O O Sr O P O O O O P O", "tags": "0111001110100100101001000110011000001110001100011101000001111011111110112112122221121222211112211221122221221212112122212112111222211211111212111111111111111111111111111", "positions_angstrom": [[3.092, 1.121, 7.559], [0.534, 8.586, 11.326], [5.276, 6.007, 9.817], [6.151, 0.048, 10.358], [2.183, 6.984, 5.768], [3.866, 6.94, 7.808], [1.721, 2.185, 9.579], [10.351, 8.165, 9.905], [2.751, 0.783, 11.62], [9.058, 6.115, 8.477], [3.004, 9.98, 10.683], [5.565, 9.463, 7.401], [1.804, 0.98, 8.524], [0.095, 5.611, 10.371], [3.583, 2.873, 5.745], [0.832, 9.074, 6.406], [9.112, 1.399, 10.21], [8.568, 6.41, 6.967], [2.094, 10.114, 9.338], [7.041, 9.083, 7.962], [3.903, 4.361, 8.042], [0.019, 7.402, 12.334], [1.005, 6.893, 8.079], [4.42, 4.039, 6.528], [9.868, 6.897, 6.077], [5.399, 7.839, 11.931], [7.301, 1.486, 12.941], [9.535, 0.22, 5.398], [8.294, 2.97, 8.028], [0.533, 2.142, 11.882], [4.582, 10.084, 10.317], [8.001, 0.454, 5.931], [0.483, 0.132, 6.133], [3.167, 1.306, 5.954], [6.786, 10.088, 5.193], [8.024, 4.979, 6.344], [2.834, 4.996, 11.581], [7.924, 3.714, 10.4], [7.811, 4.337, 11.893], [7.524, 7.674, 7.209], [7.779, 2.079, 5.752], [0.487, 0.898, 7.58], [6.951, 9.31, 9.584], [9.252, 4.912, 12.457], [7.997, 10.326, 7.46], [5.934, 3.531, 6.734], [3.774, 6.914, 6.164], [7.966, 2.358, 9.517], [1.999, 2.152, 11.191], [2.212, 8.7, 11.388], [7.532, 3.424, 6.676], [4.176, 5.603, 12.244], [3.947, 5.738, 8.915], [5.308, 9.598, 5.804], [4.627, 8.132, 5.452], [0.841, 7.464, 6.556], [4.285, 0.281, 5.386], [6.588, 1.44, 9.547], [6.524, 0.483, 11.906], [10.476, 10.056, 11.641], [9.865, 1.046, 11.621], [4.343, 5.45, 5.7], [10.377, 6.69, 9.217], [5.452, 6.353, 11.432], [7.194, 3.086, 12.746], [6.8, 5.569, 11.897], [2.94, 3.383, 11.551], [2.77, 5.591, 10.043], [8.865, 1.088, 12.887], [1.712, 0.873, 5.322], [0.036, 5.791, 11.985], [1.667, 5.062, 17.309], [3.739, 3.087, 22.8], [6.786, 8.47, 19.342], [0.842, 1.479, 17.335], [8.94, 8.333, 24.755], [1.298, 8.296, 19.63], [10.237, 3.082, 24.383], [2.325, 8.334, 23.282], [4.989, 3.082, 24.384], [6.46, 10.082, 22.992], [7.018, 1.358, 18.772], [1.584, 8.489, 17.532], [8.989, 6.581, 22.797], [9.295, 10.129, 20.698], [8.94, 1.335, 24.754], [10.236, 6.582, 24.382], [10.238, 10.081, 24.384], [7.574, 1.332, 23.279], [1.376, 4.808, 19.307], [2.656, 8.273, 21.119], [4.163, 2.979, 20.661], [7.973, 3.314, 19.104], [8.989, 10.081, 22.797], [3.691, 8.335, 24.758], [6.685, 4.77, 19.524], [2.96, 6.643, 18.977], [3.69, 4.839, 24.759], [2.324, 4.835, 23.283], [4.062, 6.577, 20.829], [10.369, 4.743, 20.788], [0.881, 4.832, 24.805], [3.69, 1.336, 24.757], [8.94, 4.834, 24.756], [1.212, 6.584, 22.994], [0.366, 10.053, 19.28], [8.99, 3.083, 22.796], [6.133, 8.332, 24.803], [0.31, 6.612, 19.257], [6.462, 3.082, 22.994], [5.559, 2.973, 19.129], [4.988, 10.082, 24.384], [1.398, 1.378, 19.407], [7.879, 8.392, 21.127], [6.132, 1.332, 24.806], [7.828, 6.511, 19.298], [1.211, 3.083, 22.996], [1.211, 10.084, 22.995], [7.575, 4.832, 23.279], [7.928, 1.322, 20.93], [2.324, 1.334, 23.283], [9.28, 6.558, 20.701], [10.477, 1.459, 20.838], [7.574, 8.333, 23.28], [4.266, 10.186, 20.711], [9.889, 3.438, 16.344], [5.147, 1.365, 21.195], [3.739, 10.084, 22.799], [4.988, 6.582, 24.383], [6.46, 6.582, 22.992], [3.74, 6.585, 22.799], [7.837, 4.781, 21.19], [8.189, 9.929, 19.032], [0.882, 8.333, 24.807], [5.238, 9.918, 15.114], [2.66, 1.117, 21.006], [9.206, 3.07, 20.686], [2.612, 3.078, 19.324], [5.189, 8.267, 20.728], [0.882, 1.332, 24.807], [2.326, 6.591, 15.333], [6.132, 4.831, 24.805], [5.722, 10.28, 19.271], [2.98, 9.972, 18.878], [10.351, 8.325, 21.036], [10.073, 9.843, 16.678], [0.053, 3.115, 18.862], [6.778, 8.227, 17.348], [2.862, 9.336, 17.408], [6.369, 0.953, 16.876], [1.504, 5.302, 12.46], [10.11, 2.454, 17.39], [2.915, 10.24, 16.277], [8.979, 7.775, 16.205], [6.799, 1.28, 14.477], [5.335, 6.506, 18.815], [6.406, 0.209, 15.532], [2.446, 5.25, 15.978], [5.161, 4.856, 20.877], [7.69, 9.738, 15.586], [4.438, 7.826, 14.091], [8.941, 1.474, 17.723], [7.53, 8.093, 16.002], [4.079, 8.206, 17.377], [4.103, 5.667, 16.847], [2.779, 4.024, 15.261], [6.698, 7.384, 15.001], [4.108, 6.725, 17.899], [2.558, 5.065, 21.043]]}, "structure_after_r2SCAN": {"cell_angstrom": [10.5, 10.5, 30.0], "elements": "O Si O Si O O O O O O Si O Si O O O O Si O Si O O O Si O O Si O O O O Si Si Si O O Si O Si O O O O O O O Si Si Si O Si O Si Si O Si O O O O Si O Si Si O O O O O O Si O O Hf O O Hf Hf Hf Hf O Hf O O Hf O Hf Hf Hf Hf O Hf O O O Hf O O Hf Hf O O O O O O O O O O O Hf Hf O O O O O Hf O Hf Hf O Hf Hf O O O Hf O O O O O O O Hf O O O O O O O O Sr O O P O O P O O O O P P O O Sr O P O O O O P O", "tags": "0111001110100100101001000110011000001110001100011101000001111011111110112112122221121222211112211221122221221212112122212112111222211211111212111111111111111111111111111", "positions_angstrom": [[3.092, 1.121, 7.559], [0.522, 8.592, 11.312], [5.314, 5.874, 9.771], [6.118, 0.075, 10.289], [2.183, 6.984, 5.768], [3.866, 6.94, 7.808], [1.666, 2.17, 9.59], [10.335, 8.161, 9.919], [2.671, 0.77, 11.611], [9.058, 6.115, 8.477], [2.99, 10.001, 10.659], [5.565, 9.463, 7.401], [1.804, 0.98, 8.524], [0.074, 5.661, 10.433], [3.583, 2.873, 5.745], [0.832, 9.074, 6.406], [9.065, 1.299, 10.191], [8.568, 6.41, 6.967], [2.044, 10.099, 9.343], [7.041, 9.083, 7.962], [3.903, 4.361, 8.042], [0.009, 7.459, 12.416], [1.005, 6.893, 8.079], [4.42, 4.039, 6.528], [9.868, 6.897, 6.077], [5.243, 7.809, 11.686], [7.191, 1.462, 12.935], [9.535, 0.22, 5.398], [8.294, 2.97, 8.028], [0.432, 2.106, 11.883], [4.539, 10.154, 10.247], [8.001, 0.454, 5.931], [0.483, 0.132, 6.133], [3.167, 1.306, 5.954], [6.786, 10.088, 5.193], [8.024, 4.979, 6.344], [2.861, 4.972, 11.532], [7.991, 3.634, 10.465], [7.845, 4.311, 11.932], [7.524, 7.674, 7.209], [7.779, 2.079, 5.752], [0.487, 0.898, 7.58], [6.935, 9.32, 9.579], [9.291, 4.898, 12.512], [7.997, 10.326, 7.46], [5.934, 3.531, 6.734], [3.774, 6.914, 6.164], [7.966, 2.331, 9.5], [1.899, 2.133, 11.205], [2.197, 8.705, 11.402], [7.532, 3.424, 6.676], [4.257, 5.468, 12.175], [3.947, 5.738, 8.915], [5.308, 9.598, 5.804], [4.627, 8.132, 5.452], [0.841, 7.464, 6.556], [4.285, 0.281, 5.386], [6.56, 1.463, 9.478], [6.459, 0.521, 11.822], [10.43, 10.017, 11.748], [9.778, 1.008, 11.626], [4.343, 5.45, 5.7], [10.377, 6.681, 9.214], [5.502, 6.299, 11.358], [7.192, 3.08, 12.812], [6.882, 5.586, 11.845], [2.836, 3.368, 11.557], [2.764, 5.617, 10.028], [8.745, 0.999, 12.87], [1.712, 0.873, 5.322], [0.057, 5.806, 12.053], [0.515, 4.067, 16.791], [2.8, 2.139, 22.272], [5.881, 7.555, 18.802], [-0.151, 0.326, 16.8], [8.0, 7.385, 24.227], [0.314, 7.303, 19.101], [9.297, 2.134, 23.855], [1.386, 7.387, 22.754], [4.049, 2.135, 23.856], [5.521, 9.135, 22.465], [6.078, 0.441, 18.347], [0.636, 7.663, 17.03], [8.05, 5.634, 22.269], [8.414, 9.195, 20.224], [8.0, 0.387, 24.227], [9.297, 5.634, 23.855], [9.298, 9.134, 23.856], [6.634, 0.385, 22.751], [0.367, 3.815, 18.766], [1.693, 7.336, 20.561], [3.205, 2.038, 20.132], [7.023, 2.421, 18.578], [8.049, 9.134, 22.27], [2.751, 7.388, 24.23], [5.716, 3.842, 18.957], [1.979, 5.692, 18.399], [2.751, 3.891, 24.231], [1.385, 3.888, 22.755], [3.08, 5.608, 20.273], [9.407, 3.78, 20.265], [-0.059, 3.885, 24.277], [2.751, 0.388, 24.229], [8.001, 3.886, 24.228], [0.272, 5.637, 22.466], [-0.468, 9.104, 18.946], [8.051, 2.135, 22.268], [5.194, 7.384, 24.275], [-0.692, 5.638, 18.734], [5.522, 2.134, 22.466], [4.6, 2.043, 18.656], [4.048, 9.134, 23.856], [0.44, 0.434, 18.866], [6.916, 7.397, 20.631], [5.193, 0.384, 24.278], [6.832, 5.592, 18.76], [0.272, 2.135, 22.468], [0.272, 9.137, 22.467], [6.635, 3.885, 22.751], [6.991, 0.415, 20.487], [1.384, 0.386, 22.755], [8.288, 5.604, 20.17], [9.548, 0.565, 20.341], [6.634, 7.385, 22.752], [3.312, 9.239, 20.143], [8.881, 2.207, 15.752], [4.198, 0.406, 20.661], [2.8, 9.136, 22.271], [4.048, 5.634, 23.855], [5.521, 5.634, 22.464], [2.8, 5.638, 22.271], [6.869, 3.855, 20.656], [7.231, 9.02, 18.676], [-0.057, 7.385, 24.279], [4.597, 9.909, 14.229], [1.725, 0.168, 20.456], [8.243, 2.126, 20.156], [1.663, 2.141, 18.801], [4.212, 7.267, 20.086], [-0.057, 0.384, 24.279], [0.615, 5.916, 15.011], [5.193, 3.884, 24.277], [4.779, 9.34, 18.743], [2.123, 9.183, 18.201], [9.39, 7.332, 20.526], [9.916, 8.666, 15.004], [-0.88, 2.105, 18.283], [6.057, 7.523, 16.819], [1.941, 8.417, 16.839], [5.432, 0.315, 16.442], [1.604, 5.48, 12.424], [9.132, 1.312, 16.865], [2.0, 9.104, 15.535], [8.15, 7.192, 15.434], [6.518, 1.076, 14.374], [4.344, 5.419, 18.028], [5.76, -0.135, 15.022], [1.036, 4.518, 15.38], [4.211, 3.943, 20.333], [6.888, 9.234, 15.116], [3.721, 7.798, 13.492], [7.982, 0.466, 17.417], [6.711, 7.597, 15.422], [3.128, 7.288, 16.857], [2.81, 4.872, 16.065], [1.332, 3.448, 14.413], [5.761, 6.998, 14.451], [3.068, 5.752, 17.25], [1.598, 4.116, 20.515]]}, "run_times": ["melt and quench of 2 cells with the learned potential PET-MAD, 64 runs (169 atoms): 3,320 to 8,867 s each on 4 vCPUs (AMD EPYC).", "r²SCAN relaxation, 127 runs (169 atoms): 142 to 1,340 s each on 16 vCPUs (AMD EPYC, Intel Xeon).", "HSE06 single point, 4 runs (169 atoms): 420 to 1,516 s each on 16 vCPUs (AMD EPYC, Intel Xeon)."]}